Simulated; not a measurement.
{"formula": "Y2CrAuC", "space_group": "P4/mmm", "property": "magnetic ground state among collinear orders", "method": {"name": "r²SCAN", "program": "dft", "known_error": "On metals of V to Ni other than oxides and halides in our tests, it told rightly whether a magnet has a net moment or is an antiferromagnet in 82 of 96, made strong magnets' net moments 14% too large on average, and gave moments to 13 of 22 that have no magnetic order. Its competing phases and elements may have used any of our builds. Put on one zero, their energies agreed within 0.13 meV per atom in nine of ten, but about one magnetic run in fifty ended in another state."}, "notes": ["The moments are spins alone, and a site's is that within a sphere whose radius is about 0.4 of its atom's shortest bond.", "The values with spin–orbit coupling rest on a further run, with no atom moved and the spins started along c. All the others leave it out.", "The polarisation is averaged over about 0.1 eV.", "Moments that are too large can reverse the polarisation's sign, as they do in iron.", "r²SCAN puts the magnetic metals Cr, Fe and Co too low in energy beside many of their compounds, so one that has been made can seem unstable, most of all where that element is among its competing phases.", "In our tests r²SCAN made most magnetic metals' net moments too large, a few by over half. A weak moment can be several times too large, and even a large one may not be real."], "caution": "Some of these results are doubtful; see the notes after them.", "structure": {"cell": {"a": 4.99, "c": 3.877}, "sites": [["Y", "2e", 0, 0.5, 0.5], ["Cr", "1a", 0, 0, 0], ["Au", "1c", 0.5, 0.5, 0], ["C", "1b", 0, 0, 0.5]], "relaxed_in": "r²SCAN", "starting_structure": "a calculated one from the Alexandria database"}, "values": {"magnetic_order": "ferromagnetic", "kind_of_order_is_decided_in_this_method": true, "net_moment_μB_per_formula_unit": 2.56, "magnetisation_T": 0.31, "site_moments_μB": {"Y": -0.03, "Cr": 2.33, "C": -0.22}, "spin_polarisation_at_fermi_level_percent": 24, "with_spin_orbit": {"sizes_of_spin_moments_μB": {"Cr": 2.33, "C": 0.23}, "net_spin_moment_μB_per_formula_unit": 2.53}, "without_it_on_the_same_k_points": {"sizes_of_spin_moments_μB": {"Cr": 2.32, "C": 0.23}, "net_spin_moment_μB_per_formula_unit": 2.51}, "list_of_orders": [{"order": "parallel spins", "energy_meV_per_magnetic_atom": 0}, {"order": "spins opposed in none of the Cr–Cr pairs at 3.88 Å and all at 4.99 Å", "energy_meV_per_magnetic_atom": 22}, {"order": "spins opposed in none of the Cr–Cr pairs at 3.88 Å and 1/4 at 4.99 Å", "energy_meV_per_magnetic_atom": 101}, {"order": "spins opposed in none of the Cr–Cr pairs at 3.88 Å and half at 4.99 Å", "energy_meV_per_magnetic_atom": 188}, {"order": "spins opposed in all of the Cr–Cr pairs at 3.88 Å and all at 4.99 Å", "energy_meV_per_magnetic_atom": 329}]}, "ground_state": {"method": "r²SCAN", "program": "dft", "energy_above_hull_meV_per_atom": 32}, "notes_on_the_results": {"notes": ["By their coarse meshes of k-points, the list's energies can be several meV off.", "This is the lowest state found from eight collinear starts. The list's distances and energies, per Cr, are from rougher runs with fewer k-points, on the structure relaxed from parallel spins. With the two compared states relaxed and with the full k-points, the best other state lies 18.7 meV per Cr higher. The list leaves out further states, from +334 up."]}}